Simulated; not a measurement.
{"formula": "CdS", "space_group": "P6_3mc", "property": "phonon-limited carrier mobility", "of": {"carriers": "electrons"}, "method": {"name": "Iterated Boltzmann equation with all phonons and electron–phonon matrix elements in PBEsol at the structure given, dipoles and quadrupoles included, on bands that our own script fitted to HSE06's, without spin–orbit coupling", "program": "ABINIT 10.8.3, and our DFT code for HSE06's bands", "known_error": "It leaves out defects, dopants and two-phonon scattering, and in our tests on ten mobilities it gave 0.7 to 3.2 times the measured value, and typically 1.7 times."}, "notes": ["The conductivity mass is the harmonic mean over three axes.", "Values without an axis are means over directions.", "The acoustic phonons' share is that of the resistivity's mean over directions, on the coarser mesh of wavevectors.", "The remaining notes are on the crystal's structure and ground state.", "The gap in r²SCAN+rVV10 is typically 20 to 30% too narrow, by our tests."], "caution": "Some of these results are doubtful; see the notes after them.", "structure": {"cell": {"a": 4.146, "c": 6.731}, "sites": [["Cd", "2b", "1/3", "2/3", 0], ["S", "2b", "1/3", "2/3", 0.3773]], "relaxed_in": "r²SCAN+rVV10", "starting_structure": "a measured one from the Crystallography Open Database"}, "values": {"drift_mobility_300K_cm2_per_V_s": 420, "drift_mobility_by_axis_300K_cm2_per_V_s": {"a": 420, "c": 420}, "weighted_mobility_300K_cm2_per_V_s": 30, "diffusion_coefficient_300K_cm2_per_s": 11, "momentum_relaxation_time_300K_fs": 44, "acoustic_branches_share_of_resistance_to_nearest_5_percent": 5, "conductivity_mass_300K_in_electron_masses": 0.18, "conductivity_mass_by_axis_300K_in_electron_masses": {"a": 0.19, "c": 0.17}, "density_of_states_mass_of_all_valleys_300K_in_electron_masses": 0.17, "effective_density_of_states_300K_1e19_per_cm3": 0.18, "modelled_seebeck_coefficient_at_1e18_per_cm3_300K_microvolt_per_K": -230, "modelled_highest_power_factor_300K_microwatt_per_cm_K2": 3.9, "electronic_permittivity": 5.3, "static_permittivity": 8.8, "highest_phonon_energy_meV": 37}, "measured": ["The measured electron mass is 0.21 mₑ, along c (quoted by Ekuma et al., arXiv:1011.2793, 2010).", "The measured electron mass is 0.21 mₑ, in the basal plane (quoted by Ekuma et al., arXiv:1011.2793, 2010).", "The measured static permittivity is 8.73, along c (quoted by Planelles et al., arXiv:1611.00973, 2016).", "The measured static permittivity is 8.28, in the basal plane (quoted by Planelles et al., arXiv:1611.00973, 2016).", "The measured electronic permittivity is 5.25 (quoted by Riemelmoser et al., Nature Communications, 2026).", "A static permittivity can change greatly with temperature where a phonon is soft."], "ground_state": {"method": "r²SCAN+rVV10", "program": "our DFT code", "energy_above_hull_meV_per_atom": 0, "magnetic_order": "none"}, "notes_on_the_results": {"notes": ["The electrons lie in one valley at Γ.", "The permittivities are PBEsol's, with its gap widened by 1.16 eV, as much as HSE06 widens it between PBEsol's edges. 1/ε∞ − 1/ε₀, together with the polar phonons' energy, sets how strongly those of long wavelength scatter. At shorter wavelengths the scattering keeps more of PBEsol's own screening.", "The Seebeck coefficient and the power factor are from a model with these carriers alone, in which the conductivity is a power of the energy, fitted to the Boltzmann equation's solution. The power factor is the highest within the doping that the model covers, at about 2 × 10¹⁸ per cm³. The model leaves out scattering by dopants, screening by their carriers, and phonon drag. In our tests on 19 samples of seven crystals, within the doping that it covers, it gave 0.3 to 1.4 times the measured Seebeck coefficients, and typically 0.8 times. It gave 1.2 to 6 times four measured power factors.", "With PBEsol's own bands (conductivity mass 0.13 mₑ) and electronic permittivity (6.4), the mobility would be about 2 times as high. With a third as many wavevectors for the carriers, the mobility changes by under 2%.", "PBEsol's direct gap at the edge is only 1.07 eV, so it mixes the valence and conduction states too much, which tends to make the mobility too high."]}, "run_times": {"this_property": ["ABINIT, PBEsol search for band valleys with its ground state (4 atoms): 69 s on 32 vCPUs (Intel Xeon).", "ABINIT, PBEsol DFPT electron–phonon coupling with its ground state and iterative Boltzmann mobilities (4 atoms, 48-point q-mesh, k-meshes up to 112×112×58 near the band edge): 20 min on 60 vCPUs (AMD EPYC)."]}}